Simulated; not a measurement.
{"formula": "LaYSe2", "space_group": "R3m", "property": "optical response and colour of a metal", "method": {"name": "r²SCAN+rVV10", "program": "dft", "known_error": "In our tests on 21 metals, its reflectance near 633 nm missed the measured one by 4 percentage points in the median, but by 19 to 28 in copper, TiN and AuAl₂, and in an earlier test by 38 in VN."}, "notes": ["The spectrum is that of independent particles, without local fields or spin–orbit coupling. The free electrons' damping isn't calculated, but taken as 0.1 eV. The transitions between bands are smeared by 0.1 eV, and their lifetimes, which would smooth peaks and dips, are left out.", "A reflectance is a flat surface's at normal incidence, and the colour is that of its mirror reflection in daylight. They and ε are means over polarisations. The film is free-standing and has that mean ε, and the sunlight is AM1.5G. The sphere is far smaller than the wavelength, and a value for a range is a mean over photon energy.", "r²SCAN+rVV10 misplaces the f levels of La, so the transitions from or to them are unreliable.", "The lowest plasmon is taken as the first energy at which ε₁ rises through zero with an ε₂ under 2, or under 5 if that zero is sharp. The strongest peak of energy loss can lie far higher. Over 8 eV ε₁ often grazes zero, so the plasmon can be many eV wide, and another zero could have counted. Its energy hasn't been tested against measurement."], "values": {"unscreened_plasma_energy_of_free_electrons_eV": 2.1, "least_unscreened_plasma_energy_over_polarisations_eV": 1.67, "polarisation_of_plasmon_and_onset": "across c", "lowest_plasmon_eV": 14.12, "interband_onset_eV": 0.31, "reflectance_percent": {"450 nm": 19, "550 nm": 25, "633 nm": 45, "650 nm": 50}, "permittivity_at_633_nm": {"ε1": -2.3, "ε2": 4.1}, "interband_ε2": {"0.5 eV": 18, "0.75 eV": 55, "1 eV": 44, "1.25 eV": 26, "1.5 eV": 11, "2 eV": 4.0, "3 eV": 2.7, "5 eV": 7.2}, "plasmonic_quality_−ε1/ε2_at_633_nm": 0.57, "colour_CIELAB": {"L*": 60, "a*": 13, "b*": 16, "C*": 21}, "sunlight_absorbed_by_an_opaque_piece_percent": 50, "daylight_through_a_10_nm_film_percent": 67, "width_of_hyperbolic_range_eV": 0.0, "absorption_of_a_small_sphere_in_water_um2_per_um3": {"400 to 700 nm": 31, "700 to 1350 nm": 8.6}, "mean_interband_ε2_from_800_to_2500_nm": 35}, "structure": {"cell": {"a": 4.078, "c": 21.791}, "sites": [["La", "3a", 0, 0, 0], ["Y", "3a", 0, 0, 0.1762], ["Se", "3a", 0, 0, 0.5805], ["Se", "3a", 0, 0, 0.7619]], "relaxed_in": "r²SCAN+rVV10", "starting_structure": "a calculated one from the Alexandria database"}, "ground_state": {"method": "r²SCAN+rVV10", "program": "dft", "energy_above_hull_meV_per_atom": 34, "magnetic_order": "none"}, "notes_on_the_results": {"notes": ["The free electrons' plasma energy is 2.10 eV (2.3 across c and 1.7 along c). The plasmon is given for light polarised across c, where the crystal conducts best. That polarisation's ε₁ first rises through zero at 0.32 eV, but with an ε₂ of 16 that is too damped to count as a plasmon. The lowest zero that is sharp, or has little loss, is the plasmon at 14.12 eV.", "Up to 8 eV, the mean ε₂ of the transitions between bands has local peaks of 56 at 0.8 eV and 8.8 at 6.0 eV. For light polarised across c, the ε₂ of the transitions between bands first reaches 1 at 0.31 eV. A clear window, in which it stays under 1 just above the plasmon, is looked for only where the plasmon lies under 5 eV.", "At 633 nm, depending on the polarisation, it reflects 46% across c and 41% along c, a contrast of 5 points.", "Between 0.5 and 5 eV, a small sphere of it in water absorbs with its most prominent peak at 1.92 eV, where its cross-section for each volume is 48 μm² per μm³ and ε is −3.1 + 4.2i for the polarisation that absorbs most. The sphere's plasmon needs ε₁ near −3.5 and a small ε₂.", "From 7.00 eV to 7.23 eV, ε₁ is negative for one polarisation and positive for another, and that is the widest of several such stretches. But to count as hyperbolic it has to be larger in size than ε₂ in both, and no such range is 0.05 eV wide. Within that stretch it comes nearest at 7.15 eV, where ε is 0.27 + 6.7i across c and −0.32 + 7.8i along c.", "The remaining notes are on the crystal's structure and ground state.", "The crystal lies 34 meV per atom above another structure of this formula, one built by analogy with a form of LaErSe₂, in space group R-3m."]}, "run_times": {"this_property": ["r²SCAN+rVV10 single point with independent-particle optics (4 atoms, 578 k-points, 289-point k-mesh for the optics, 75 bands, k·p interpolation between the k-points): 61 s on 4 vCPUs (Intel Xeon)."]}}